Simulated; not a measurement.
{"formula": "Ba3LuSb3", "space_group": "C2/c", "property": "Mössbauer parameters", "of": {"nucleus": "121Sb"}, "method": {"name": "r²SCAN+rVV10", "program": "dft", "known_error": "In our tests its isomer shifts missed 16 measured ones by 0.5 mm/s on average, and its quadrupole couplings missed 83 measured ones of various elements, three of them Sb's, by 10% in the median."}, "notes": ["The parameters are for atoms at rest. Velocities are for the γ ray of 37.13 keV. The coupling is eQVzz, for the ground level's tabulated quadrupole moment Q of −543 mb (Stone, IAEA, INDC(NDS)-0833, 2021). A site's number counts its element's sites in the structure's order.", "The isomer shift is against InSb, from the density at the nucleus by a straight line that is fitted to the measured shifts of 16 sites. In our tests that line put InSb itself at +0.47 mm/s, and not at zero. How well it ranks similar crystals hasn't been tested.", "Spin–orbit coupling is left out, which can move the gradients at and beside Lu and Sb. In our tests it moved some heavy elements' by next to nothing, and Bi's in Bi₂Se₃ by over half."], "caution": "The crystal's structure or ground state is in some doubt; see the notes after the results.", "structure": {"cell": {"a": 10.564, "b": 13.487, "c": 8.564, "beta": 119.68}, "sites": [["Ba", "4a", 0, 0, 0], ["Ba", "8f", 0.1663, 0.2935, 0.1967], ["Lu", "4e", 0, 0.5591, 0.25], ["Sb", "4e", 0, 0.7847, 0.25], ["Sb", "8f", 0.1987, 0.4341, 0.5699]], "relaxed_in": "r²SCAN+rVV10", "starting_structure": "a guess, made by putting other elements into another crystal's structure, and relaxing or resizing it with learned potentials"}, "values": {"sites": {"Sb1": {"isomer_shift_mm_per_s": 1.19, "quadrupole_coupling_mm_per_s": 2.11, "Vzz_1e21_V_per_m2": -4.81, "asymmetry": 0.01, "Vzz_axis": "towards a neighbouring Ba"}, "Sb2": {"isomer_shift_mm_per_s": 1.24, "quadrupole_coupling_mm_per_s": 2.47, "Vzz_1e21_V_per_m2": -5.64, "asymmetry": 0.14, "Vzz_axis": "at 30° to its shortest bond (to Lu)"}}, "mean_isomer_shift_mm_per_s": 1.22}, "ground_state": {"method": "r²SCAN+rVV10", "program": "dft", "energy_above_hull_meV_per_atom": 0, "magnetic_order": "none"}, "notes_on_the_results": {"notes": ["By Löwdin's projections, Sb1's valence shell holds 1.50 s and 3.95 p electrons, of which the p orbital along the axis of Vzz holds 1.31 electrons, and the two across it 1.32 each on average; Sb2's valence shell holds 1.53 s and 3.99 p electrons, of which the p orbital along the axis of Vzz holds 1.35 electrons, and the two across it 1.32 each on average. These counts move charge from anions to cations, so they compare only between sites with like neighbours, and to about 0.03 electron. In our tests an imbalance of under 0.2 electron followed the gradient poorly. In a few test crystals an s electron was worth about −19 mm/s of shift, and a p electron +1.", "The remaining notes are on the crystal's structure and ground state.", "In r²SCAN+rVV10, a gap as narrow as this crystal's is often half the real one, or less."]}, "run_times": {"this_property": ["r²SCAN+rVV10 single point with electric field gradients (14 atoms, 80 k-points): 26 s on 16 vCPUs (Intel Xeon).", "r²SCAN+rVV10 single point (14 atoms, 80 k-points): 14 s on 16 vCPUs (AMD EPYC).", "Together these used 11 vCPU-minutes."]}}